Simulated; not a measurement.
{"formula": "LaMoO4", "space_group": "P4/nbm", "property": "vacancy", "of": {"defect": "O vacancy", "charge": 0}, "method": {"name": "r²SCAN+U (U = 2.7 eV on Mo) supercell, relaxed in a fixed cell", "program": "dft", "known_error": ""}, "notes": ["Only the neutral defect was calculated, though in a crystal with a gap a charged one may cost less.", "The remaining notes are on the crystal's structure and ground state.", "The gap in r²SCAN+U may be too narrow, but a U on Mo or W can also open a gap in a crystal that is really a metal.", "r²SCAN+U can choose the wrong magnetic order, or give one to a crystal that really has none.", "A U can give moments to a compound with one d electron that really has none, as it does the metal SrVO₃, and VO₂, whose ions really pair."], "caution": "The crystal's structure or ground state is in some doubt; see the notes after the results.", "structure": {"origin_choice": 2, "cell": {"a": 5.697, "c": 5.173}, "sites": [["La", "2a", 0.25, 0.25, 0], ["Mo", "2d", 0.75, 0.25, 0.5], ["O", "8m", 0.0773, 0.9227, 0.2626]], "relaxed_in": "r²SCAN+U (U = 2.7 eV on Mo)", "starting_structure": "a calculated one from the Alexandria database"}, "values": {"formation_energy_with_its_atom_put_in_its_element_eV": null, "element_as": null, "change_of_net_moment_muB": null}, "ground_state": {"method": "r²SCAN+U", "program": "dft", "energy_above_hull_meV_per_atom": 38, "magnetic_order": "antiferromagnetic"}, "notes_on_the_results": {"notes": ["Its energy isn't settled. The crystal itself has a lower form, into which the defect lets it relax. With the atom put back, the supercell of 96 atoms relaxes to 10 meV per atom under the crystal, or 1.00 eV in all. There O has moved furthest, by 0.33 Å, and to within 0.1 Å the space group is Fddd. In a supercell of 96 atoms that repeats every 11.4 Å, the calculation gave 4.20 eV for the vacancy on O, against O₂'s fitted energy. The vacancy is set against the supercell relaxed without it, which lies 1.00 eV under the undistorted crystal. The cell's net moment changed by 2.00 μB. A lone vacancy's energy in this crystal may be very different, so nothing here counts as a value. A learned potential (PET-OMat) gave DFT its first guess.", "The remaining notes are on the crystal's structure and ground state.", "The crystal's relaxation began in space group Pnc2 with 12 atoms in the primitive cell, and ended within 0.03 Å of the higher symmetry of space group P4/nbm.", "Another structure of this formula, one from Alexandria in space group C2/c, lies 28 meV per atom below the crystal."]}, "run_times": {"this_property": ["The learned potential PET-OMat, relaxations of a supercell with a vacancy (95 atoms, 2 defect positions): 4.3 min on 16 vCPUs (AMD EPYC).", "r²SCAN+U relaxation in a fixed cell, 11 runs (8 k-points, spin-polarised): from 3.7 min (96 atoms, 7 steps) to 8.1 min (95 atoms, 8 steps) on 16 vCPUs (AMD EPYC), summing to 71 min.", "r²SCAN+U single point (12 atoms, 64 k-points, spin-polarised): 24 s on 4 vCPUs (AMD EPYC).", "r²SCAN+U single point, 5 runs (spin-polarised): from 26 s (12 atoms, 288 k-points) to 7.0 min (96 atoms, 36 k-points) on 16 vCPUs (AMD EPYC), summing to 24 min.", "Together these used 26 vCPU-hours.", "Its runs, timed or not, include those on the perfect crystal, but not any shared ones behind its element's energy."]}}